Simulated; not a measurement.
{"formula": "CsCoNpS3", "space_group": "Cmcm", "property": "band gap", "method": {"name": "HSE06, without phonons or spin–orbit coupling", "program": "dft", "known_error": "In our tests HSE06 left no gap in two magnets that are measured to have one of about 1 eV or more."}, "notes": ["The calculation keeps the crystal's symmetry, so it could miss a gap that needs orbitals or charges to order, or atoms to pair.", "The remaining notes are on the crystal's structure and ground state.", "A partly filled 5f shell has several states in r²SCAN, and a calculation can end in one that is up to 0.1 eV per atom above the lowest, with another gap and another ranking of the magnetic orders.", "The ground state's moments on neptunium are the spins alone, without the orbital moments that spin–orbit coupling brings. The real moments on neptunium, and their order, may be quite different, or they may vanish.", "r²SCAN puts the filled 5f levels of neptunium too high and the empty ones too low, so the real gap may be much wider than r²SCAN's.", "The ground state's two gaps alone don't show whether spin–orbit coupling has inverted the bands.", "r²SCAN+rVV10 can choose the wrong magnetic order, or give one to a crystal that really has none."], "caution": "Some of these results are doubtful; see the notes after them.", "structure": {"cell": {"a": 3.954, "b": 15.221, "c": 10.348}, "sites": [["Cs", "4c", 0, 0.266, 0.25], ["Co", "4c", 0, 0.5428, 0.25], ["Np", "4a", 0, 0, 0], ["S", "4c", 0, 0.9526, 0.25], ["S", "8f", 0, 0.3836, 0.5592]], "relaxed_in": "r²SCAN+rVV10", "starting_structure": "a calculated one from the Alexandria database"}, "values": {"band_gap_eV": 0.0}, "ground_state": {"method": "r²SCAN+rVV10", "program": "dft", "energy_above_hull_meV_per_atom": 0, "band_gap_eV": 0.32, "band_gap_with_spin_orbit_eV": 0.43, "magnetic_order": "antiferromagnetic", "kind_of_order_is_decided_in_this_method": false}, "notes_on_the_results": {"notes": ["HSE06's gap comes out well under the semilocal one, so its electrons may have settled in another state.", "The valence and conduction bands overlap, by at least 0.12 eV.", "HSE06's state is the lower of two that were found with the d or f orbitals filled differently, by 11 meV per atom.", "The remaining notes are on the crystal's structure and ground state.", "The magnetic order is undecided, since the lowest states are too close to rank with confidence.", "The gap depends on the order: in r²SCAN+rVV10 and on the same k-points, another state, with a net moment of 1.0 μB per formula unit, has a gap that is 0.07 eV narrower."]}, "run_times": {"this_property": ["HSE06 single point with band energies, 4 runs (24 atoms, 12 k-points, bands at 5 k-points, spin-polarised): 16 to 23 min each on 32 vCPUs, summing to 76 min.", "PBEsol+U single point, 3 runs (24 atoms, 6 k-points, spin-polarised): 24 s to 2.0 min each on 4 vCPUs (AMD EPYC), summing to 2.9 min.", "PBEsol+U search for the lowest filling of the orbitals (24 atoms, 6 k-points, spin-polarised, light settings): 7.8 min on 4 vCPUs (AMD EPYC).", "HSE06 single point with band energies, with its SCF unconverged (24 atoms, 12 k-points, bands at 5 k-points, spin-polarised): 3.5 min on 32 vCPUs (AMD EPYC).", "Together these used 43 vCPU-hours."]}}